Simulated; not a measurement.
{"material": "anatase TiO₂ with 1 Sn for Ti in 8 formula units, as a (001) film at +2% biaxial strain", "wanted": "its permittivity, soft modes and gap, as a capacitor's dielectric", "series": ["anatase TiO₂ with 1 M for Ti in 8 formula units, as a (001) film at +2% biaxial strain: M changes", "anatase TiO₂ with 1 Sn for Ti in 8 formula units, as a (001) film under biaxial strain: the strain changes", "anatase TiO₂ with 1 Sn for Ti in 8 formula units, as a (hkl) film at +2% biaxial strain: the film's plane changes"], "method": "Plane-wave PAW DFT in VASP 6.6.1 (a patched build, r10), at 0 K and without spin, in a neutral periodic cell, Ti₇SnO₁₆. It has a cutoff of 600 eV, mostly the GW potentials, a correction for Pulay stress, and 8 k-points, moved a quarter of a step off Γ. The learned potential PET-MAD searched for distortions from 33 shaken starts, and PBEsol relaxed its lowest minimum. Each functional relaxed the atoms and the lattice itself, and went on downhill wherever a vibration at Γ was unstable, alone or with a strain, whose stiffness was taken from the learned potential. So only distortions with this cell's period were tried. The film is a bulk cell with no surfaces, which can stretch and shear out of its plane. Its strain is counted from the stress-free cell's lattice in the same functional, with the shear that its dopants' order gives it, and is positive in tension. Force constants are by central differences: along all 69 directions in PBEsol, and along the soft and polar ones (16 in r²SCAN+rVV10 and 20 in the LDA) in the others, with PBEsol's between the rest. Optical permittivities and Born charges are by perturbation theory, which VASP doesn't have for meta-GGAs. So each permittivity that is labelled r²SCAN+rVV10 has that functional's structure and forces, but PBEsol's optical part and Born charges on that structure. For fields of 1 MV/cm, the atoms are relaxed at fixed strain under the field's forces on their zero-field Born charges, with the symmetry that the field leaves. Gaps are on a finer mesh through Γ. A hybrid's is for the r²SCAN+rVV10 structure, as PBEsol's gap there plus the hybrid's change from it on a coarse mesh. The dielectric-dependent hybrid is PBE0 with its share of exact exchange set to 1 over PBEsol's mean optical permittivity there.", "definitions": "Permittivities are relative and at fixed strain, for one domain with classical ions at 0 K, and have no part from moving walls, hopping defects or carriers. a, b and c are the conventional axes of the ideal anatase structure, as this cell deforms them. Where it shears them, values along a, b and c are along the three perpendicular directions that lie nearest to them. A mean is a third of the trace. A numerical range is for every force constant being 0.1 eV/Å² stiffer or softer, and a permittivity is given as over a value where a direction that carries a dipole is too flat to resolve. The permittivity between two fields is the change in electric displacement over the change in field, each applied to the relaxed cell. An axis's soft mode is the lowest transverse vibration that gives at least a tenth of the ions' permittivity along it, or else the one that gives most. Where several give about a tenth, a slight change in the forces can change which that is. Even with no strain, a film's plane can split equal vibrations, and so their share. A negative frequency is an imaginary one. A polar distortion is one that allows a polarisation which the ions on their ideal sites wouldn't, and may be only a dopant's off-centring. Shifts are from the nearest ideal sites, less the anions' mean shift. Their polarisation has no part from the electrons, and includes that of the atoms that move around a dopant or vacancy, which isn't ferroelectricity. Space groups hold within 0.012 Å, and coordinations are Hoppe's effective ones. A cell's framework is the bonds of the cations on Ti's sites, up to 1.3 times each one's mean length. The cell counts as its phase while it keeps most of the ideal framework's bonds, gains few others, and keeps roughly its shape, so it may be tilted, distorted, or rebuilt around a dopant.", "known_errors": ["Against measurements, where the first method is judged by marks that were set beforehand. In these checks alone, a cell with any polar distortion counts as having a 1/ε of 0, since none of the measured crystals is ferroelectric.", "1/ε of rutile, anatase, SnO₂ and GeO₂ at room temperature, in r²SCAN+rVV10, PBEsol and the LDA: 7 values are off by a mean 27%, 31% and 21%, or with signs −23%, −31% and −19% (mark 20%). That misses.", "1/ε of rutile, titanates and BaZrO₃ under 50 K, in r²SCAN+rVV10, PBEsol and the LDA: 6 values are off by a mean 32%, 49% and 31%, or with signs −27%, −49% and −2.7% (mark 20%). That misses.", "1/ε between undoped oxides or their axes, in r²SCAN+rVV10, PBEsol and the LDA: 20 changes are off by 23%, 24% and 26% of their mean size (mark 50%); the sign is right in 20, 20 and 20 of 20 (mark 80%). That passes. Scored again afterwards, with each polar cell's own permittivity: 20 changes are off by 24%, 26% and 26% of their mean size; the sign is right in 20, 19 and 20 of 20.", "1/ε with doping or alloying, in rutile, perovskites and MgO, where Al in rutile has only a sign, in r²SCAN+rVV10, PBEsol and the LDA: 7 changes are off by 132%, 122% and 136% of their mean size (mark 50%); the sign is right in 8, 5 and 7 of 10 (mark 80%). That misses. Scored again afterwards, with each polar cell's own permittivity: 7 changes are off by 62%, 72% and 63% of their mean size; the sign is right in 8, 6 and 7 of 10.", "Anatase's soft mode under strain, with no measurement on strained rutile, in r²SCAN+rVV10, PBEsol and the LDA: 3 changes are off by 113%, 121% and 62% of their mean size (mark 50%); the sign is right in 3, 3 and 3 of 3 (mark 100%). That misses.", "SrTiO₃'s permittivity between ±1 MV/cm at room temperature, from a fit that is probably extrapolated, and which of two directions in rutile a field lowers more, in r²SCAN+rVV10, PBEsol and the LDA: 1 value is off by 39%, 54% and 17%, or with signs 39%, 54% and 17% (mark 30%); the sign is right in 1, 1 and 1 of 1 (mark 100%). That misses.", "Undoped oxides' soft modes at room temperature, in r²SCAN+rVV10, PBEsol and the LDA: 11 values are off by a mean 17%, 27% and 15%, or with signs −14%, −27% and −9% (mark 15%). That misses.", "Lattice constants from rutile to RuO₂, IrO₂ and SnO₂, in r²SCAN+rVV10, PBEsol and the LDA: 6 changes are off by 10%, 17% and 16% of their mean size (mark 20%); the sign is right in 6, 6 and 6 of 6 (mark 100%). That passes.", "Undoped oxides' lattice constants at room temperature, in r²SCAN+rVV10, PBEsol and the LDA: 12 values are off by a mean 0.2%, 0.3% and 1.2%, or with signs −0.2%, −0.3% and −1.2% (mark 0.5%). That passes.", "Undoped oxides' optical permittivity, which for the first method is PBEsol's on its structure, in r²SCAN+rVV10, PBEsol and the LDA: 7 values are off by a mean 15%, 16% and 15%, or with signs 15%, 16% and 15% (mark 10%). That misses.", "Undoped oxides' gaps, mostly optical ones, in HSE06, the dielectric-dependent hybrid, r²SCAN+rVV10, PBEsol and the LDA: 18 values are off by a mean 8%, 6%, 29%, 42% and 40%, or with signs −2.6%, 3.0%, −29%, −42% and −40% (mark 10%); 11 changes are off by 38%, 20%, 38%, 48% and 43% of their mean size (mark 50%); the sign is right in 10, 11, 10, 9 and 10 of 11 (mark 80%). That passes.", "A ferroelectric cell's permittivity is that of one frozen domain. So a dopant or strain that makes it more polar can lower it here, and yet raise it at room temperature, by bringing the Curie point nearer. No such permittivity has a check against measurements.", "A finer k-mesh moved a soft mode's force constant by up to 0.1 eV/Å² in rutile, anatase and SrTiO₃, which is about 3% of a permittivity of 100, and 30% of one of 1,000. Equivalent axes can differ by as much. Four cases were repeated whole on finer meshes, which moved their gaps by under 1%.", "In the first 63 repeats in Quantum ESPRESSO, with other potentials, PBEsol's 1/ε differed by a median 3%. Soft crystals differed more: KTaO₃'s permittivity was about 330 here and 2,500 there, and BaO's 109 and 75.", "A doped cell is one arrangement, and not an average over them. So the arrangement, and the cell's shape, can decide the sign of a change, and of a trend with the share.", "The learned potential slightly favours polar forms. Of the first 135 cells that were searched again from another seed, two ended lower, by 1 and 4 meV per formula unit. "], "doubts": ["Some of these results are doubtful; see the notes after them."], "static_permittivity_normal_to_the_film": {"r²SCAN+rVV10": 26.5, "PBEsol": 29.5, "LDA": 23.4}, "static_permittivity_along_a_b_c": {"r²SCAN+rVV10": [116, 116, 26.5], "PBEsol": [122, 122, 29.6], "LDA": [111, 111, 23.4]}, "mean_static_permittivity": {"r²SCAN+rVV10": 85.8, "PBEsol": 91.0, "LDA": 81.9}, "principal_static_permittivities": {"r²SCAN+rVV10": [25.0, 114, 119], "PBEsol": [26.7, 117, 129], "LDA": [23.4, 111, 111]}, "optical_permittivity_along_a_b_c": {"PBEsol on the r²SCAN+rVV10 structure": [6.41, 6.41, 6.07], "PBEsol": [6.37, 6.37, 6.06], "LDA": [6.44, 6.44, 6.07]}, "normal to the film": {"static_permittivity's_numerical_range": {"r²SCAN+rVV10": [25.8, 28.5], "PBEsol": [28.7, 30.8], "LDA": [23.3, 23.6]}, "permittivity_between_fields_of_±1_MV_per_cm": {"r²SCAN+rVV10": 26.5, "PBEsol": 29.4, "LDA": 23.4}, "polarisation_gained_in_each_field_uC_per_cm2": {"r²SCAN+rVV10": [2.26, 2.26], "PBEsol": [2.52, 2.52], "LDA": [1.98, 1.98]}, "energy_stored_in_each_field_J_per_cm3": {"r²SCAN+rVV10": [1.12, 1.12], "PBEsol": [1.26, 1.26], "LDA": [0.99, 0.99]}}, "soft_mode_along_a_b_c_per_cm": {"r²SCAN+rVV10": [91, 91, 311], "PBEsol": [86, 86, 296], "LDA": [91, 91, 310]}, "its_share_of_the_ions'_permittivity": {"r²SCAN+rVV10": [0.22, 0.22, 0.2], "PBEsol": [0.21, 0.21, 0.17], "LDA": [0.44, 0.44, 0.27]}, "the_cell's_lowest_and_highest_optical_vibration_per_cm": {"PBEsol": [40, 768]}, "gap_eV": {"r²SCAN+rVV10": 2.4, "PBEsol": 2.03, "LDA": 1.96, "HSE06": 3.57, "dielectric-dependent hybrid": 3.46}, "dielectric-dependent_hybrid's_share_of_exact_exchange": 0.159, "space_group": {"r²SCAN+rVV10": "P2, barely polar", "PBEsol": "P2, with a polar distortion", "LDA": "P-42m"}, "a_b_c_A": {"r²SCAN+rVV10": [3.868, 3.868, 9.449], "PBEsol": [3.863, 3.863, 9.491], "LDA": [3.833, 3.833, 9.403]}, "angles_deg": {"r²SCAN+rVV10": [89.9, 89.9, 90.0], "PBEsol": [89.9, 89.9, 90.0], "LDA": [90.0, 90.0, 90.0]}, "volume_per_formula_unit_A3": {"r²SCAN+rVV10": 35.35, "PBEsol": 35.4, "LDA": 34.54}, "mean_polar_shift_of_Ti_along_a_b_c_A": {"r²SCAN+rVV10": [0.003, -0.003, 0.0], "PBEsol": [0.006, -0.006, 0.0], "LDA": [0.0, 0.0, 0.0]}, "polarisation_of_the_ions'_shifts_by_formal_charges_uC_per_cm2": {"r²SCAN+rVV10": 0.8, "PBEsol": 1.4, "LDA": 0.0}, "as_a_film": {"normal_along_a_b_c": [0.0, 0.0, 1.0], "mean_stress_in_the_plane_GPa": {"r²SCAN+rVV10": 5.8, "PBEsol": 5.2, "LDA": 5.8}, "energy_over_the_stress-free_cell_meV_per_formula_unit": {"r²SCAN+rVV10": 25.6, "PBEsol": 23.2, "LDA": 24.7}}, "what_explains_them_in_r²SCAN+rVV10": {"by_element": {"Ti": {"mean_bond_A": 1.962, "shortest_bond_A": 1.92, "coordination": 6.0, "largest_shift_A": 0.09, "mean_PBEsol_born_charge_along_a_b_c_e": [6.26, 6.26, 5.68]}, "Sn": {"mean_bond_A": 2.046, "shortest_bond_A": 2.041, "coordination": 6.0, "largest_shift_A": 0.01, "mean_PBEsol_born_charge_along_a_b_c_e": [4.8, 4.8, 4.74]}, "O": {"largest_shift_A": 0.09, "mean_PBEsol_born_charge_along_a_b_c_e": [-3.04, -3.04, -2.78]}}, "framework's_bonds": {"ideal": 48, "lost": 0, "new": 0}, "valence_edge": {"over_the_mean_potential_at_the_oxygen_cores_eV": 122.33, "elements'_shares": {"O": 0.97}}, "conduction_edge": {"over_the_mean_potential_at_the_oxygen_cores_eV": 124.74, "elements'_shares": {"Ti": 0.98}}}, "changes": {"from": "anatase TiO₂ with 1 Sn for Ti in 8 formula units, as a (001) film at 0% biaxial strain", "1000 over the static permittivity normal to the film": {"r²SCAN+rVV10": -4.4, "PBEsol": -6.3, "LDA": -0.7, "methods_agree_on_the_sign": "yes"}, "1000 over the mean static permittivity": {"r²SCAN+rVV10": -10.8, "PBEsol": -9.3, "LDA": -12.4, "methods_agree_on_the_sign": "yes"}, "the permittivity between fields of ±1 MV/cm normal to the film": {"r²SCAN+rVV10": 2.7, "PBEsol": 4.6, "LDA": 0.5, "methods_agree_on_the_sign": "too close to tell"}, "the gap, in eV": {"r²SCAN+rVV10": -0.18, "PBEsol": -0.15, "LDA": -0.2, "HSE06": -0.17, "dielectric-dependent hybrid": -0.18, "methods_agree_on_the_sign": "yes"}}, "r²SCAN+rVV10_structure": {"cell_A": [[3.868, 3.868, 0.0], [3.868, -3.868, 0.0], [-0.014, -0.014, -9.449]], "fractional_positions": {"Ti": "0.0000 0.5020 0.5000; 0.2405 0.2570 0.2440; 0.0000 0.9946 0.0000; 0.2523 0.7498 0.7567; 0.7595 0.2570 0.7560; 0.7477 0.7498 0.2433; 0.5000 0.4931 0.0000", "Sn": "0.5000 0.0010 0.5000", "O": "0.9986 0.5004 0.2862; 0.0014 0.5004 0.7138; 0.0010 0.0003 0.7935; 0.4997 0.9994 0.2828; 0.2493 0.2492 0.0373; 0.2422 0.2579 0.4523; 0.5003 0.9994 0.7172; 0.9990 0.0003 0.2065; 0.2427 0.7428 0.5471; 0.2496 0.7482 0.9625; 0.5015 0.4998 0.7935; 0.7578 0.2579 0.5477; 0.7504 0.7482 0.0375; 0.7573 0.7428 0.4529; 0.7507 0.2492 0.9627; 0.4985 0.4998 0.2065"}}, "notes_on_the_results": {"doubts": ["The cell has a polar distortion in r²SCAN+rVV10 and PBEsol but not in the LDA, so their static permittivities lie on opposite sides of a polar instability.", "In PBEsol the cell is polar, so its permittivity may be a frozen ferroelectric's, and far from that at room temperature."]}, "run_times": ["a search with the learned potential PET-MAD, 2 runs (24 atoms): 74 to 85 s each on 16 vCPUs (AMD EPYC, Intel Xeon).", "PBEsol relaxation in VASP, 4 runs (24 atoms): 174 to 291 s each on 16 vCPUs (AMD EPYC).", "PBEsol forces on displaced atoms in VASP, 4 runs (24 atoms): 923 to 1,696 s each on 16 vCPUs (AMD EPYC).", "r²SCAN+rVV10 relaxation in VASP, 2 runs (24 atoms): 850 to 1,172 s each on 16 vCPUs (AMD EPYC).", "PBEsol permittivity and Born charges by perturbation theory in VASP, 3 runs (24 atoms): 752 to 1,016 s each on 16 vCPUs (AMD EPYC, Intel Xeon).", "r²SCAN+rVV10 forces on displaced atoms in VASP, 6 runs (24 atoms): 500 to 1,157 s each on 16 vCPUs (AMD EPYC, Intel Xeon).", "r²SCAN+rVV10 relaxation under constant forces in VASP (24 atoms): 1,082 s on 16 vCPUs (Intel Xeon).", "r²SCAN+rVV10 levels on a fine mesh in VASP (24 atoms): 499 s on 16 vCPUs (AMD EPYC).", "PBEsol relaxation under constant forces in VASP (24 atoms): 315 s on 16 vCPUs (AMD EPYC).", "PBEsol levels on a fine mesh in VASP, 3 runs (24 atoms): 185 to 342 s each on 16 vCPUs (AMD EPYC, Intel Xeon).", "LDA relaxation in VASP, 2 runs (24 atoms): 120 to 270 s each on 16 vCPUs (AMD EPYC, Intel Xeon).", "LDA forces on displaced atoms in VASP, 3 runs (24 atoms): 92 to 566 s each on 16 vCPUs (AMD EPYC).", "LDA permittivity and Born charges by perturbation theory in VASP (24 atoms): 704 s on 16 vCPUs (AMD EPYC).", "LDA relaxation under constant forces in VASP (24 atoms): 159 s on 16 vCPUs (AMD EPYC).", "LDA levels on a fine mesh in VASP (24 atoms): 291 s on 16 vCPUs (AMD EPYC).", "HSE06 single point in VASP, 2 runs (24 atoms): 828 to 915 s each on 32 vCPUs (AMD EPYC).", "dielectric-dependent hybrid single point in VASP (24 atoms): 710 s on 32 vCPUs (AMD EPYC)."]}